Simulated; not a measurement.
{"formula": "Sr6MgRu2O12", "space_group": "C2/m", "property": "infrared spectrum", "method": {"name": "r²SCAN, from the harmonic vibrations at Γ and the Born charges, with those charges from Berry phases, and with the electronic permittivity in HSE06", "program": "dft", "known_error": "In our tests of r²SCAN on 200 measured infrared and Raman lines of 41 crystals, half of the frequencies were within 1.6% and nine in ten within 7%, soft ones worst, but no intensity was compared with a measurement; none of those tests was on a magnet."}, "notes": ["In our tests HSE06's electronic permittivity was 5% below the measured one in MnO, and 7 to 25% below PBEsol+U's in four oxides.", "By symmetry, the optical modes are 17Ag + 10Bg, seen in Raman spectra alone; and 13Au + 20Bu, seen in infrared spectra alone.", "Only a few kinds of bond are examined in naming a mode's motion, so it may also stretch others.", "The lines are at their harmonic, transverse frequencies. Stability away from Γ wasn't calculated. Intensities are areas, averaged over directions and for a mole of the formula as it's written. A relative one has the largest as 100, and is null where symmetry forbids the line. Brackets give the direction of the field that is absorbed. Only the main shares of the kinetic energy are given.", "The remaining notes are on the crystal's structure and ground state.", "r²SCAN can choose the wrong magnetic order, or give one to a crystal that really has none."], "caution": "Some of these results are doubtful; see the notes after them.", "values": {"infrared_active_lines": 33, "strongest_line_cm-1": 647, "its_intensity_km_per_mol": 3286, "total_intensity_km_per_mol": 20737, "highest_polar_longitudinal_frequency_cm-1": 800, "lines": [{"frequency_cm-1": 84, "symmetry": "Bg", "relative_intensity": null, "raman_active": true, "kinetic_energy": "Sr 75%, O 25%"}, {"frequency_cm-1": 87, "symmetry": "Bu (⊥ b)", "relative_intensity": 0, "raman_active": false, "kinetic_energy": "Sr 61%, O 32%"}, {"frequency_cm-1": 98, "symmetry": "Au (∥ b)", "relative_intensity": 7, "raman_active": false, "kinetic_energy": "Sr 73%, O 21%"}, {"frequency_cm-1": 103, "symmetry": "Ag", "relative_intensity": null, "raman_active": true, "kinetic_energy": "Sr 70%, O 19%"}, {"frequency_cm-1": 111, "symmetry": "Ag", "relative_intensity": null, "raman_active": true, "kinetic_energy": "Sr 95%"}, {"frequency_cm-1": 113, "symmetry": "Bg", "relative_intensity": null, "raman_active": true, "kinetic_energy": "Sr 78%"}, {"frequency_cm-1": 116, "symmetry": "Au (∥ b)", "relative_intensity": 2, "raman_active": false, "kinetic_energy": "Sr 74%, O 24%"}, {"frequency_cm-1": 117, "symmetry": "Ag", "relative_intensity": null, "raman_active": true, "kinetic_energy": "Sr 96%"}, {"frequency_cm-1": 118, "symmetry": "Bg", "relative_intensity": null, "raman_active": true, "kinetic_energy": "Sr 95%"}, {"frequency_cm-1": 121, "symmetry": "Bu (⊥ b)", "relative_intensity": 3, "raman_active": false, "kinetic_energy": "Sr 89%"}, {"frequency_cm-1": 141, "symmetry": "Au (∥ b)", "relative_intensity": 8, "raman_active": false, "kinetic_energy": "O 56%, Sr 37%"}, {"frequency_cm-1": 142, "symmetry": "Bu (⊥ b)", "relative_intensity": 15, "raman_active": false, "kinetic_energy": "Sr 65%, O 20%"}, {"frequency_cm-1": 146, "symmetry": "Ag", "relative_intensity": null, "raman_active": true, "kinetic_energy": "Sr 86%"}, {"frequency_cm-1": 147, "symmetry": "Bu (⊥ b)", "relative_intensity": 8, "raman_active": false, "kinetic_energy": "Sr 63%, O 25%"}, {"frequency_cm-1": 152, "symmetry": "Au (∥ b)", "relative_intensity": 0, "raman_active": false, "kinetic_energy": "O 65%, Sr 28%"}, {"frequency_cm-1": 155, "symmetry": "Bu (⊥ b)", "relative_intensity": 5, "raman_active": false, "kinetic_energy": "Sr 92%"}, {"frequency_cm-1": 155, "symmetry": "Ag", "relative_intensity": null, "raman_active": true, "kinetic_energy": "Sr 95%"}, {"frequency_cm-1": 161, "symmetry": "Au (∥ b)", "relative_intensity": 20, "raman_active": false, "kinetic_energy": "O 73%, Sr 20%"}, {"frequency_cm-1": 171, "symmetry": "Bg", "relative_intensity": null, "raman_active": true, "kinetic_energy": "O 64%, Sr 36%"}, {"frequency_cm-1": 174, "symmetry": "Bu (⊥ b)", "relative_intensity": 8, "raman_active": false, "kinetic_energy": "Sr 65%, O 27%"}, {"frequency_cm-1": 185, "symmetry": "Ag", "relative_intensity": null, "raman_active": true, "kinetic_energy": "O 46%, Sr 37%, Ru 17%"}, {"frequency_cm-1": 197, "symmetry": "Bu (⊥ b)", "relative_intensity": 16, "raman_active": false, "kinetic_energy": "O 42%, Sr 33%, Ru 25%"}, {"frequency_cm-1": 198, "symmetry": "Bg", "relative_intensity": null, "raman_active": true, "kinetic_energy": "O 64%, Ru 25%"}, {"frequency_cm-1": 201, "symmetry": "Ag", "relative_intensity": null, "raman_active": true, "kinetic_energy": "Sr 97%"}, {"frequency_cm-1": 223, "symmetry": "Au (∥ b)", "relative_intensity": 17, "raman_active": false, "kinetic_energy": "O 78%"}, {"frequency_cm-1": 226, "symmetry": "Ag", "relative_intensity": null, "raman_active": true, "kinetic_energy": "O 52%, Ru 37%"}, {"frequency_cm-1": 238, "symmetry": "Bu (⊥ b)", "relative_intensity": 28, "raman_active": false, "kinetic_energy": "O 84%"}, {"frequency_cm-1": 241, "symmetry": "Bg", "relative_intensity": null, "raman_active": true, "kinetic_energy": "O 96%"}, {"frequency_cm-1": 243, "symmetry": "Ag", "relative_intensity": null, "raman_active": true, "kinetic_energy": "O 61%, Ru 35%"}, {"frequency_cm-1": 253, "symmetry": "Bg", "relative_intensity": null, "raman_active": true, "kinetic_energy": "O 85%"}, {"frequency_cm-1": 263, "symmetry": "Ag", "relative_intensity": null, "raman_active": true, "kinetic_energy": "O 84%"}, {"frequency_cm-1": 280, "symmetry": "Bu (⊥ b)", "relative_intensity": 0, "raman_active": false, "kinetic_energy": "O 89%"}, {"frequency_cm-1": 284, "symmetry": "Au (∥ b)", "relative_intensity": 4, "raman_active": false, "kinetic_energy": "O 89%"}, {"frequency_cm-1": 301, "symmetry": "Bu (⊥ b)", "relative_intensity": 0, "raman_active": false, "kinetic_energy": "Mg 73%, O 16%"}, {"frequency_cm-1": 325, "symmetry": "Au (∥ b)", "relative_intensity": 0, "raman_active": false, "kinetic_energy": "O 100%"}, {"frequency_cm-1": 336, "symmetry": "Ag", "relative_intensity": null, "raman_active": true, "kinetic_energy": "O 68%, Ru 30%"}, {"frequency_cm-1": 358, "symmetry": "Au (∥ b)", "relative_intensity": 62, "raman_active": false, "kinetic_energy": "O 65%, Mg 23%"}, {"frequency_cm-1": 359, "symmetry": "Bg", "relative_intensity": null, "raman_active": true, "kinetic_energy": "O 70%, Ru 29%"}, {"frequency_cm-1": 361, "symmetry": "Bu (⊥ b)", "relative_intensity": 56, "raman_active": false, "kinetic_energy": "O 65%, Mg 23%"}, {"frequency_cm-1": 364, "symmetry": "Bg", "relative_intensity": null, "raman_active": true, "kinetic_energy": "O 87%"}, {"frequency_cm-1": 371, "symmetry": "Au (∥ b)", "relative_intensity": 1, "raman_active": false, "kinetic_energy": "O 98%"}, {"frequency_cm-1": 387, "symmetry": "Bu (⊥ b)", "relative_intensity": 50, "raman_active": false, "kinetic_energy": "O 76%, Mg 17%"}, {"frequency_cm-1": 395, "symmetry": "Ag", "relative_intensity": null, "raman_active": true, "kinetic_energy": "O 91%"}, {"frequency_cm-1": 398, "symmetry": "Bu (⊥ b)", "relative_intensity": 32, "raman_active": false, "kinetic_energy": "O 79%, Ru 15%"}, {"frequency_cm-1": 402, "symmetry": "Bu (⊥ b)", "relative_intensity": 3, "raman_active": false, "kinetic_energy": "O 67%, Mg 23%"}, {"frequency_cm-1": 410, "symmetry": "Au (∥ b)", "relative_intensity": 0, "raman_active": false, "kinetic_energy": "Mg 61%, O 21%, Ru 17%"}, {"frequency_cm-1": 427, "symmetry": "Ag", "relative_intensity": null, "raman_active": true, "kinetic_energy": "O 91%"}, {"frequency_cm-1": 427, "symmetry": "Bu (⊥ b)", "relative_intensity": 14, "raman_active": false, "kinetic_energy": "O 56%, Mg 34%"}, {"frequency_cm-1": 446, "symmetry": "Ag", "relative_intensity": null, "raman_active": true, "kinetic_energy": "O 96%"}, {"frequency_cm-1": 473, "symmetry": "Bu (⊥ b)", "relative_intensity": 19, "raman_active": false, "kinetic_energy": "O 96%"}, {"frequency_cm-1": 489, "symmetry": "Bu (⊥ b)", "relative_intensity": 44, "raman_active": false, "kinetic_energy": "O 88%", "motion": "stretches Ru–O"}, {"frequency_cm-1": 513, "symmetry": "Ag", "relative_intensity": null, "raman_active": true, "kinetic_energy": "O 88%", "motion": "stretches Ru–O"}, {"frequency_cm-1": 519, "symmetry": "Bu (⊥ b)", "relative_intensity": 11, "raman_active": false, "kinetic_energy": "O 97%", "motion": "stretches Ru–O"}, {"frequency_cm-1": 560, "symmetry": "Ag", "relative_intensity": null, "raman_active": true, "kinetic_energy": "O 99%", "motion": "stretches Ru–O"}, {"frequency_cm-1": 647, "symmetry": "Au (∥ b)", "relative_intensity": 100, "raman_active": false, "kinetic_energy": "O 93%", "motion": "stretches Ru–O"}, {"frequency_cm-1": 663, "symmetry": "Bg", "relative_intensity": null, "raman_active": true, "kinetic_energy": "O 90%", "motion": "stretches Ru–O"}, {"frequency_cm-1": 683, "symmetry": "Bu (⊥ b)", "relative_intensity": 87, "raman_active": false, "kinetic_energy": "O 89%", "motion": "stretches Ru–O"}, {"frequency_cm-1": 714, "symmetry": "Au (∥ b)", "relative_intensity": 12, "raman_active": false, "kinetic_energy": "O 97%", "motion": "stretches Ru–O"}, {"frequency_cm-1": 798, "symmetry": "Bu (⊥ b)", "relative_intensity": 0, "raman_active": false, "kinetic_energy": "O 99%", "motion": "stretches Ru–O"}, {"frequency_cm-1": 802, "symmetry": "Ag", "relative_intensity": null, "raman_active": true, "kinetic_energy": "O 93%", "motion": "stretches Ru–O"}]}, "structure": {"cell": {"a": 16.541, "b": 5.516, "c": 6.903, "beta": 113.54}, "sites": [["Sr", "4i", 0.1128, 0, 0.7081], ["Sr", "4i", 0.2084, 0, 0.2913], ["Sr", "4i", 0.4512, 0, 0.7107], ["Mg", "2a", 0, 0, 0], ["Ru", "4i", 0.334, 0, 0.001], ["O", "4e", 0.25, 0.25, 0], ["O", "4i", 0.057, 0, 0.3317], ["O", "4i", 0.281, 0, 0.6839], ["O", "4i", 0.3853, 0, 0.315], ["O", "8j", 0.086, 0.2585, -0.0002]], "relaxed_in": "r²SCAN", "starting_structure": "a guess, made by putting other elements into another crystal's structure, and relaxing or resizing it with learned potentials"}, "ground_state": {"method": "r²SCAN", "program": "dft", "energy_above_hull_meV_per_atom": 0, "magnetic_order": "antiferromagnetic"}, "notes_on_the_results": {"notes": ["The second strongest line, at 683 cm⁻¹, is 87% as strong as the strongest, so a small error could make them change places.", "The Born charges, as means over directions and each element's atoms, are 2.50 for Sr, 2.94 for Mg, 5.81 for Ru and −2.46 for O. A line's dipole needn't follow from the mean Born charges, since their principal values run from 1.88 to 3.11 for Sr, from 1.89 to 3.66 for Mg and from −5.30 to −1.10 for O.", "The remaining notes are on the crystal's structure and ground state.", "Without a U, the gap in r²SCAN of a compound with moments on an open d shell can be several times too narrow.", "The ground state leaves out spin–orbit coupling, which is strong on Ru, and can change or remove the moments, and with them the order and any gap."]}, "run_times": {"this_property": ["r²SCAN finite-difference Γ-point phonons with their ground state (21 atoms, 48 k-points, spin-polarised): 13 min on 16 vCPUs (Intel Xeon).", "r²SCAN single point with Berry-phase polarisation, 40 runs (21 atoms, 180 k-points, spin-polarised): 23 s to 1.7 min each on 16 vCPUs, summing to 30 min.", "HSE06 single point (21 atoms, 16 k-points, spin-polarised): 49 s on 16 vCPUs (AMD EPYC).", "HSE06 DFPT permittivity and Born charges with their ground state (21 atoms, 16 k-points, further k-points of its own for the field's response, spin-polarised): 7.7 min on 32 vCPUs (Intel Xeon).", "Together these used 16 vCPU-hours."]}}